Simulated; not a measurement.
{"defect": "interstitial O", "place": "1.9 Å from the electrode's outer plane at interface 1", "stack": "orthorhombic Hf₀.₅Zr₀.₅O₂ between W(001) electrodes", "series": ["Interstitial O, in a stack of orthorhombic Hf₀.₅Zr₀.₅O₂ between W(001) electrodes, by its depth", "Interstitial O at the interface, for orthorhombic Hf₀.₅Zr₀.₅O₂ between electrodes, by the electrode", "Interstitials at interface 1, in a stack of orthorhombic Hf₀.₅Zr₀.₅O₂ between W(001) electrodes, by the element"], "model": "The clean cell has 258 atoms and an area of 133 Å², with sides of 11.4 and 11.7 Å. It repeats the electrode and the oxide with no vacuum, so it's a shorted capacitor with two interfaces, whose outer planes of metal are 18.3 Å apart. The electrode is 6 atomic planes of bcc W(001). It's strained by +3.0% and −1.2% in the plane, to fit the oxide, which has r²SCAN's lattice. The oxide has its exact formula, with no further oxygen for the electrode. Its interior is polarised across the layers, from interface 2 towards interface 1, and its planes of Hf and Zr alternate. From interface 1 to 2, its planes of 10 cations have 10, 20, 20, 20, 20, 18 and 12 O atoms before, between and after them. At interface 2 the electrode has drawn O outwards, so that the oxide's outer layers there are rebuilt and have O vacancies of their own. The learned potential PET-MAD annealed its faces from 2200 K, with springs that kept the electrode whole and the layers from mixing. r²SCAN took the lowest of 3 such stacks, tried 14 local disturbances on it (none of the last round lowered it by over 0.06 eV), and relaxed its atoms and period. It is one model, and a real interface has many structures.", "method": "Plane-wave PAW DFT, with waves that fade out about a cutoff of 510 eV and end at 561, a shifted 2×2×1 k-mesh and 0.2 eV of Gaussian smearing, extrapolated to none. The meta-GGA r²SCAN relaxed all the atoms. The screened hybrid HSE06, the meta-GGA LAK and the GGA PBEsol are single points on its structures. Each functional's last run had a search for lower electronic states, and a free spin unless a note says otherwise. A hybrid gives the oxide the widest gap of these, and is the least suited to the metal. The learned potential PET-MAD tried it in 14 voids of this region, and relaxed 29 more starts around the best. r²SCAN relaxed 4 of the resulting forms. Before r²SCAN's lowest form was chosen, another learned potential relaxed 64 distortions of the best so far, and r²SCAN relaxed 2 of the new forms that it gave. The lattice is the clean stack's. Every formation energy includes r²SCAN's step to a 4×4×1 mesh, which is +0.01 eV. The oxide's band edges are its bulk's in the same functional, lined up by the potential at its inner atoms. The cell is neutral, so any charge on the defect comes from the electrodes, whose Fermi level sets it. Every value is for this cell's 7.5 × 10¹³ defects per cm², with no correction to a lone defect. Inside the oxide that density favours smaller charges, lowers a positive defect's levels and raises a negative one's. No value has vibrations or temperature.", "known_errors": "Against 10 measured barriers for electrons, in stacks with stoichiometric interfaces, HSE06 was 1.34 eV off on average (42% of their size), mostly too low. That failed our check, as it did no better between like cases than predicting no change. Against 8 measured barriers for electrons, in stacks with oxidised interfaces, HSE06 was 0.80 eV off on average (25% of their size), mostly too low. That failed our check, as it did no better between like cases than predicting no change. A defect's shift of the barrier had the measured sign in 9 of 9 cases in HSE06, as a median over sites, though 7 of those medians were under 0.1 eV. No formation energy or size of a shift was checked. Where this model's barriers differ from a real gate's, a defect inside the oxide can take another charge there, and its energy differs by about its charge times that. In r²SCAN, doubling the cell's area (at one k-point) lowered the formation energies of charged defects inside the oxide by 0.07 to 0.21 eV in HfO₂ (four cases, averaging 3.5% of their mean size) and by 0.4 to 0.5 eV in SiO₂ (three, 23%). It moved two in amorphous Al₂O₃ by −0.1 and +0.7 eV, the second of which had rebuilt the small cell's glass, and two at an interface by up to 0.06 eV. A harder search, from other random starts, agreed within 0.02 eV in 22 of 23 sampled cases, and lowered one O vacancy in a glass by 1.4 eV (23%). Both used only PET-MAD. Further starts from another learned potential lowered 5 of 50 cases by over 0.1 eV, by a median of 0.4 eV (19%) and up to 4.8, and the method says whether this case had those. No search annealed, so a lower form can still be missed, above all in a glass.", "notes": ["In PBEsol the oxide's inner atoms hold a little charge at the Fermi level, in the tails of the electrode's states or in states of their own.", "In LAK the spins of far atoms differ from the clean stack's, which adds noise to that energy."], "conventions": "A formation energy exchanges atoms with O₂ molecules. Edges and peaks count from the Fermi level, and the near atoms' places from the defect, with z rising through the oxide from interface 1 to 2. The barrier runs from the Fermi level to the oxide's conduction edge. The bands' shift fades towards a far electrode because the two are shorted. The barrier's shift follows that of the bands back to the nearer interface, and a positive one raises the electrode's effective work function. A peak is one in the density of Kohn–Sham states on the oxide's atoms near the defect, between −5 and +2.8 eV, and isn't a charge transition level. An orbital of both spins that lay wholly on those atoms would count as two states.", "formation_energy_eV": {"HSE06": -4.67, "LAK": -4.76, "r²SCAN": -5.08, "PBEsol": -4.91}, "electron_barrier_of_the_clean_interface_eV": {"HSE06": 1.09, "LAK": 0.78, "r²SCAN": 0.76, "PBEsol": 0.59}, "shift_of_that_barrier_eV": {"HSE06": -0.05, "LAK": -0.05, "r²SCAN": -0.04, "PBEsol": -0.03}, "agreement_of_the_functionals": {"formation_energy": "the same sign in all, with a spread of 0.41 eV, or 8% of its mean size", "shift_of_the_barrier": "the same sign in all, with a spread of 0.02 eV"}, "relaxed_structure": {"r²SCAN": {"bonds_angstrom": {"O259": {"Hf95": 2.03, "W71": 2.06, "Hf92": 2.15}}, "new_bonds_between_host_atoms_angstrom": {"W68–W72": 3.33, "Hf94–O105": 2.07}, "broken_bonds_angstrom": {"W67–W71": 3.78, "W71–Hf94": 4.46, "W72–Hf94": 3.93, "Hf92–O114": 3.3}, "largest_move_of_a_host_atom_angstrom": {"within 5 Å": 0.91, "beyond": 0.85}, "near_atoms_angstrom": {"O259": [0.0, 0.0, 0.0], "Hf95": [1.86, -0.31, 0.75], "W71": [0.65, -0.02, -1.96], "Hf92": [-1.89, -0.88, 0.52], "O114": [0.6, -0.17, 2.55], "O83": [-2.73, 0.82, -0.45], "O82": [-1.23, -2.75, 0.0], "O103": [-2.22, 0.7, 1.96], "W72": [-1.96, 1.96, -2.0], "W75": [-1.22, -2.49, -2.01], "O113": [1.06, 2.38, 2.24], "O107": [2.14, -1.97, 1.85], "Zr124": [-0.6, 1.41, 3.09], "O111": [-1.45, -1.96, 2.49], "O100": [-1.25, 3.05, 1.65], "Hf94": [0.48, 3.64, 0.59], "O104": [3.27, 0.76, 1.76]}}}, "other_minima_without_the_electronic_search": {"r²SCAN": [{"eV_higher": 0.54, "bonded_to": "two Hf and two W"}, {"eV_higher": 0.78, "bonded_to": "two W and one Hf"}]}, "electrons": {"HSE06": {"oxide_edges_nearest_the_defect_in_the_clean_stack_eV": {"valence": -4.48, "conduction": 1.09}, "those_edges_as_the_layer_of_defects_shifts_them_eV": {"valence": -4.52, "conduction": 1.05}, "peaks_that_it_adds_in_that_gap": "none found", "bader_electrons_gained_by_the_electrode": -0.94, "bader_charges": {"O259": -1.37, "Hf95": 2.39, "W71": 0.13, "Hf92": 2.46}, "their_changes_from_the_clean_stack": {"Hf95": 0.32, "W71": 0.82, "Hf92": 0.01}, "spin_on_the_near_atoms_muB": 0.0, "shift_of_the_oxide's_bands_eV_by_distance_from_that_interface": {"4 Å": -0.05, "7 Å": -0.03, "9 Å": 0.0, "12 Å": 0.0, "14 Å": 0.0}}, "LAK": {"oxide_edges_nearest_the_defect_in_the_clean_stack_eV": {"valence": -3.8, "conduction": 0.78}, "those_edges_as_the_layer_of_defects_shifts_them_eV": {"valence": -3.84, "conduction": 0.74}, "peaks_that_it_adds_in_that_gap": "none found", "bader_electrons_gained_by_the_electrode": -1.0, "bader_charges": {"O259": -1.38, "Hf95": 2.39, "W71": 0.13, "Hf92": 2.46}, "their_changes_from_the_clean_stack": {"Hf95": 0.3, "W71": 0.85, "Hf92": 0.01}, "spin_on_the_near_atoms_muB": 0.18, "shift_of_the_oxide's_bands_eV_by_distance_from_that_interface": {"4 Å": -0.05, "7 Å": -0.03, "9 Å": -0.01, "12 Å": 0.0, "14 Å": 0.0}}, "r²SCAN": {"oxide_edges_nearest_the_defect_in_the_clean_stack_eV": {"valence": -3.69, "conduction": 0.76}, "those_edges_as_the_layer_of_defects_shifts_them_eV": {"valence": -3.73, "conduction": 0.72}, "peaks_that_it_adds_in_that_gap": "none found", "bader_electrons_gained_by_the_electrode": -0.92, "bader_charges": {"O259": -1.35, "Hf95": 2.34, "W71": 0.14, "Hf92": 2.42}, "their_changes_from_the_clean_stack": {"Hf95": 0.31, "W71": 0.8, "Hf92": 0.01}, "spin_on_the_near_atoms_muB": 0.0, "shift_of_the_oxide's_bands_eV_by_distance_from_that_interface": {"4 Å": -0.04, "7 Å": -0.02, "9 Å": 0.0, "12 Å": 0.0, "14 Å": 0.0}}, "PBEsol": {"oxide_edges_nearest_the_defect_in_the_clean_stack_eV": {"valence": -3.28, "conduction": 0.59}, "those_edges_as_the_layer_of_defects_shifts_them_eV": {"valence": -3.31, "conduction": 0.56}, "peaks_that_it_adds_in_that_gap": "none found", "bader_electrons_gained_by_the_electrode": -0.82, "bader_charges": {"O259": -1.29, "Hf95": 2.23, "W71": 0.17, "Hf92": 2.31}, "their_changes_from_the_clean_stack": {"Hf95": 0.31, "W71": 0.75, "Hf92": 0.02}, "spin_on_the_near_atoms_muB": 0.0, "shift_of_the_oxide's_bands_eV_by_distance_from_that_interface": {"4 Å": -0.03, "7 Å": -0.02, "9 Å": 0.0, "12 Å": 0.0, "14 Å": 0.0}}}, "run_times": ["survey of an interstitial's places with the learned potential PET-MAD (259 atoms): 194 s on 16 vCPUs (AMD EPYC).", "search of the defect's forms with the learned potential PET-MAD (259 atoms): 470 s on 16 vCPUs (AMD EPYC).", "relaxation with r²SCAN, 8 runs (258 to 259 atoms): 137 to 1,366 s each on 16 vCPUs (AMD EPYC).", "single point with r²SCAN, 4 runs (258 to 259 atoms): 323 to 1,481 s each on 32 vCPUs (AMD EPYC).", "relaxations with a learned potential, and not DFT (259 atoms): 9 s on one shared H100.", "single point with HSE06, 2 runs (258 to 259 atoms): 244 to 408 s each on one H100.", "single point with LAK, 2 runs (258 to 259 atoms): 1,555 to 2,400 s each on 32 vCPUs (AMD EPYC).", "single point with PBEsol, 2 runs (258 to 259 atoms): 696 to 813 s each on 32 vCPUs (AMD EPYC)."]}